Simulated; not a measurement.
{"formula": "LiN3", "space_group": "C2/m", "property": "the elastic constants, and the bulk, shear and Young's moduli, in a hybrid", "method": {"name": "small strains in a hybrid, starting from the crystal as relaxed in PBE0", "program": "dft", "run_in": "PBE0", "as_run": ["The DFT code strained the relaxed crystal in PBE0. Its stresses are corrected for a coarse k-mesh by runs of r²SCAN."], "by_quantity": ["bulk modulus: PBE0, Hill's mean"], "in_general": "The crystal is strained slightly along each independent direction, in the hybrid that relaxed it and its own magnetic order. Each cell's atoms are relaxed on a coarse k-mesh, and r²SCAN's change of stress on a fine one corrects for that, except in a magnetic or correlated insulator, or where a strain nearly closes r²SCAN's gap. The moduli are Hill's means at 0 K. The DFT code relaxes the crystal and each strained cell's atoms, and gives the stresses. Our own scripts combine them and fit the constants."}, "notes": ["The DFT code strained the relaxed crystal in PBE0. Its stresses are corrected for a coarse k-mesh by runs of r²SCAN."], "caution": "Some of these results are doubtful; see the notes after them.", "structure": {"cell": {"a": 5.605, "b": 3.342, "c": 4.901, "beta": 106.67}, "sites": [["Li", "2a", 0, 0, 0], ["N", "2d", 0, 0.5, 0.5], ["N", "4i", 0.3898, 0, 0.2594]], "relaxed_in": "PBE0", "starting_structure": "a calculated one from the Materials Project"}, "values": {"bulk_modulus_in_GPa": 35, "shear_modulus_in_GPa": 14, "Young's_modulus_in_GPa": 36}, "notes_on_the_results": {"notes": ["Elastic constants in GPa (atoms relaxed under strains of about 1%, x along a and y in the plane of a and b): C₁₁ = 62.8, C₁₂ = 20.6, C₁₃ = 11.5, C₂₂ = 50.3, C₂₃ = 20.8, C₃₃ = 146, C₄₄ = 2.5, C₅₅ = 17.7, C₆₆ = 16.1, C₁₅ = 9.9, C₂₅ = 3.9, C₃₅ = 26.0, C₄₆ = −3.2.", "A polycrystal, by Hill's mean: bulk modulus 34.8 GPa, shear modulus 13.7 GPa, Young's modulus 36.2 GPa, Poisson's ratio 0.33. The crystal is so anisotropic that the mean is only a rough guide, since Reuss's and Voigt's bounds put the bulk modulus between 29.1 and 40.5 GPa and the shear modulus between 6.3 and 21.0 GPa."]}, "run_times": {"this_calculation": ["r²SCAN relaxation in a fixed cell for the elastic constants, 9 runs (4 atoms, 405 k-points): from 5 s (4 steps) to 9 s (5 steps) on 4 vCPUs (AMD EPYC), summing to 64 s.", "PBE0 relaxation in a fixed cell for the elastic constants, 8 runs (4 atoms, 75 k-points): from 4 s to 13 s (both of those: 3 steps) on 16 vCPUs, summing to 51 s.", "r²SCAN single point for the elastic constants, 16 runs (4 atoms): from 3 s (75 k-points) to 5 s (405 k-points) on 4 vCPUs (AMD EPYC), summing to 56 s.", "Together these used 22 vCPU-minutes."]}}